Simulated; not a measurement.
{"formula": "C17H17N3O2S", "space_group": "P2_1", "property": "effective masses", "method": {"name": "r²SCAN+rVV10 without spin–orbit coupling or phonons, as the bare bands' conductivity masses, averaged over each edge's carriers at 300 K", "program": "The DFT code and BoltzTraP2 26.3.1"}, "notes": ["A carrier's mass is the harmonic mean over directions.", "The distance to the next band is the least at one k-point, among the states within 0.1 eV of the edge.", "A density-of-states mass gives the effective density of states at 300 K, and can lie under the conductivity mass where a band isn't parabolic.", "Values are capped at 50 mₑ. A heavier mass is only rough, and the interpolation's noise can make it far too light.", "Coordinates of k are in the reciprocal axes of the conventional cell.", "The remaining notes are on the crystal's structure and ground state.", "In a crystal of molecules, the gap in r²SCAN+rVV10 was typically 35 to 45% narrower than by G₀W₀ in our tests."], "caution": "Some of these results are doubtful; see the notes after them.", "structure": {"cell": {"a": 9.785, "b": 7.783, "c": 11.541, "beta": 112.37}, "sites": [["C", "2a", 0.0176, 0, 0.4753], ["C", "2a", 0.0143, 0.3623, 0.2332], ["C", "2a", 0.0237, 0.9757, 0.9706], ["C", "2a", 0.0665, 0.85, 0.3117], ["C", "2a", 0.071, 0.4432, 0.1531], ["C", "2a", 0.0838, 0.3228, 0.7528], ["C", "2a", 0.117, 0.9383, 0.4252], ["C", "2a", 0.1337, 0.815, 0.8087], ["C", "2a", 0.1331, 0.4749, 0.5885], ["C", "2a", 0.1714, 0.9262, 0.0131], ["C", "2a", 0.1819, 0.3872, 0.7023], ["C", "2a", 0.2267, 0.8455, 0.9324], ["C", "2a", 0.2325, 0.486, 0.1973], ["C", "2a", 0.3151, 0.3438, 0.1591], ["C", "2a", 0.4103, 0.1573, 0.7369], ["C", "2a", 0.4697, 0.0326, 0.8195], ["C", "2a", 0.4836, 0.3638, 0.2133], ["H", "2a", 0.0186, 0.5406, 0.9665], ["H", "2a", 0.0573, 0.0682, 0.5639], ["H", "2a", 0.0869, 0.3365, 0.3295], ["H", "2a", 0.1244, 0.2535, 0.8409], ["H", "2a", 0.1442, 0.8025, 0.2729], ["H", "2a", 0.1761, 0.7548, 0.7444], ["H", "2a", 0.2127, 0.5251, 0.5526], ["H", "2a", 0.2343, 0.9583, 0.4751], ["H", "2a", 0.2448, 0.9511, 0.1092], ["H", "2a", 0.2478, 0.6078, 0.1564], ["H", "2a", 0.2789, 0.5019, 0.2993], ["H", "2a", 0.2783, 0.3386, 0.0573], ["H", "2a", 0.2888, 0.2188, 0.189], ["H", "2a", 0.3421, 0.8087, 0.9662], ["H", "2a", 0.3895, 0.1483, 0.6379], ["H", "2a", 0.471, 0.7614, 0.8266], ["H", "2a", 0.4907, 0.0513, 0.918], ["O", "2a", 0.401, 0.351, 0.9177], ["O", "2a", 0.4505, 0.4839, 0.7411], ["N", "2a", 0.4474, 0.1569, 0.4559], ["N", "2a", 0.4509, 0.8456, 0.6486], ["N", "2a", 0.4913, 0.2452, 0.3995], ["S", "2a", 0.3734, 0.3573, 0.7854]], "relaxed_in": "r²SCAN+rVV10", "starting_structure": "a measured one from the Crystallography Open Database"}, "values": {"electron_mass_mₑ": 19, "electron_masses_by_direction_mₑ": {"along b": 9.7, "at 15° from [101]": 27, "at 5° from [10−1]": "over 50"}, "electron_density_of_states_mass_mₑ": 17, "effective_density_of_conduction_states_at_300_K_per_cm3": 1.7e+21, "conduction_bottom_at": "near k = (0.24, 0.39, 0.33)", "distance_to_the_next_conduction_band_eV": 0.0, "hole_mass_mₑ": 19, "hole_masses_by_direction_mₑ": {"at 2° from a": 10, "along b": 17, "at 2° from the normal to the ab plane": "over 50"}, "hole_density_of_states_mass_mₑ": 15, "effective_density_of_valence_states_at_300_K_per_cm3": 1.4e+21, "valence_top_at": "zone-boundary point k = (0.5, 0, 0)", "distance_to_the_next_valence_band_eV": 0.0}, "ground_state": {"method": "r²SCAN+rVV10", "program": "dft", "energy_above_hull_meV_per_atom": 281, "magnetic_order": "none"}, "notes_on_the_results": {"notes": ["The conduction band comes within 0.02 eV of its bottom at a point near k = (0.46, 0.39, 0.06) too.", "Electrons, whose edge lies at a point near k = (0.24, 0.39, 0.33): 9.68 mₑ along b, 26.7 at 15° from [101] and 62 at 5° from [10−1], with a harmonic mean of 19.1. Their band comes within 0.02 eV of that edge at a point near k = (0.46, 0.39, 0.06), where the gap counts as direct. Their density-of-states mass, with all bands and valleys, is 16.9 mₑ. At the edge's own wavevector, the next band lies 0.04 eV higher. Among the states within 0.1 eV of the edge, that vertical distance falls to zero.", "The valence band comes within 0.02 eV of its top at a point near k = (0.46, 0.39, 0.06) too.", "Holes, whose edge lies at the zone-boundary point k = (0.5, 0, 0): 10.5 mₑ at 2° from a, 16.6 along b and 190 at 2° from the normal to the ab plane, with a harmonic mean of 18.7. Their band comes within 0.02 eV of that edge at a point near k = (0.46, 0.39, 0.06), where the gap counts as direct. Their density-of-states mass, with all bands and valleys, is 14.9 mₑ. At the edge's own wavevector, the next band lies 0.10 eV lower. Among the states within 0.1 eV of the edge, that vertical distance falls to zero.", "HSE06 puts the conduction bottom at zone-boundary point k = (0, 0, 0.5), so the electrons' masses may differ from these."], "on_the_method": {"known_error": "We have no test on crystals of molecules or on bands as narrow as its electrons' and holes', whose masses depend strongly on the functional, and whose real carriers often hop as small polarons."}}, "run_times": {"this_property": ["r²SCAN+rVV10 single point with band energies, 6 runs (80 atoms, 18 k-points): from 20 s (bands at 2 k-points) to 6.9 min (bands at 320 k-points) on 16 vCPUs (Intel Xeon), summing to 19 min.", "BoltzTraP2, band interpolation and Boltzmann transport (80 atoms, 8 bands, 166 irreducible k-points): 4 s on 4 vCPUs (AMD EPYC).", "Together these used 5.1 vCPU-hours."]}}